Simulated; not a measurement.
{"formula": "Ba2Ir2Ga2B", "space_group": "C2/m", "property": "plasma frequency and Fermi velocity", "method": {"name": "r²SCAN", "program": "The DFT code and BoltzTraP2 26.3.1", "known_error": "In our tests on 28 metals, its plasma frequencies missed the measured ones by 13% in the median and were mostly too high, most of all in the magnets Fe and FeSn, at 1.7 and 2.6 times the measured."}, "notes": ["BoltzTraP2 interpolated the bands from 2431 irreducible k-points. The sums over the Fermi surface are at 300 K, without spin–orbit coupling. The plasma frequency is Drude's, unscreened. All electrons are taken to have one mean free path λ, which isn't calculated. Correlations that make electrons heavier are left out."], "structure": {"cell": {"a": 11.987, "b": 4.466, "c": 8.032, "beta": 128.92}, "sites": [["Ba", "4i", 0.4357, 0, 0.6821], ["Ir", "4i", 0.1894, 0, 0.0793], ["Ga", "4i", 0.2033, 0, 0.7803], ["B", "2a", 0, 0, 0]], "relaxed_in": "r²SCAN", "starting_structure": "a calculated one from the Alexandria database"}, "values": {"plasma_frequency_eV": 2.88, "rms_fermi_velocity_1e5_m_per_s": 3.7, "resistivity_times_mean_free_path_1e-16_ohm_m2": 24.1, "lowest_plasma_frequency_eV": 2.63, "highest_plasma_frequency_eV": 3.08, "resistivity_times_mean_free_path_along_best_axis_1e-16_ohm_m2": 21.9, "resistivity_times_mean_free_path_along_worst_axis_1e-16_ohm_m2": 27.3}, "ground_state": {"method": "r²SCAN", "program": "dft", "energy_above_hull_meV_per_atom": 0, "magnetic_order": "none"}, "notes_on_the_results": {"notes": ["The plasma frequency is 3.08 eV at 4° from a, 2.92 along b and 2.63 at 4° from the normal to the ab plane, with a root mean square of 2.88. On their own k-mesh, these sums have 0.56 states per eV and atom at the Fermi level.", "The resistivity times λ is 21.9 × 10⁻¹⁶ Ω m² along a, 23.8 along b and 27.3 normal to the ab plane, with a harmonic mean of 24.1."]}, "run_times": {"this_property": ["r²SCAN single point with band energies, 7 runs (7 atoms, 288 k-points): from 10 s (bands at 319 k-points) to 32 s (bands at 2,431 k-points) on 16 vCPUs (AMD EPYC), summing to 1.8 min.", "BoltzTraP2, band interpolation and Boltzmann transport, 4 runs (7 atoms, 3 bands): from 3 s (128 irreducible k-points) to 30 s (2,431 irreducible k-points) on 4 vCPUs (AMD EPYC), summing to 42 s.", "Together these used 32 vCPU-minutes."]}}